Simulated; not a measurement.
{"formula": "MgZnTe2", "space_group": "P-4m2", "property": "effective masses", "method": {"name": "r²SCAN+rVV10 without spin–orbit coupling or phonons, as the bare bands' conductivity masses, averaged over each edge's carriers at 300 K", "program": "The DFT code and BoltzTraP2 26.3.1", "known_error": "In our tests against HSE06 with spin–orbit coupling, r²SCAN's mean masses were 8% off for the electrons of 12 semiconductors and 13% off for the holes of nine, which were mostly too light."}, "notes": ["A carrier's mass is the harmonic mean over directions.", "The distance to the next band is the least at one k-point, among the states within 0.1 eV of the edge.", "Spin–orbit coupling on its heavy atoms can change the masses markedly.", "Spin–orbit coupling splits a degenerate valence top, and can make the holes' density-of-states mass lighter.", "The remaining notes are on the crystal's structure and ground state.", "The gap in r²SCAN+rVV10 is typically 20 to 30% too narrow, by our tests.", "With spin–orbit coupling a gap in r²SCAN+rVV10 is usually too narrow, so it needn't be nearer the real one than the gap without."], "caution": "The crystal's structure or ground state is in some doubt; see the notes after the results.", "structure": {"cell": {"a": 4.409, "c": 6.319}, "sites": [["Mg", "1a", 0, 0, 0], ["Zn", "1c", 0.5, 0.5, 0.5], ["Te", "2g", 0, 0.5, 0.2651]], "relaxed_in": "r²SCAN+rVV10", "starting_structure": "a calculated one, made by putting other elements into a structure from the Materials Project or the Crystallography Open Database and relaxing it with the learned potential PET-OMat"}, "values": {"electron_mass_mₑ": 0.18, "electron_masses_by_direction_mₑ": {"in the ab plane": 0.16, "along c": 0.2}, "electron_density_of_states_mass_mₑ": 0.17, "effective_density_of_conduction_states_at_300_K_per_cm3": 1.7e+18, "conduction_bottom_at": "Γ", "distance_to_the_next_conduction_band_eV": 0.68, "hole_mass_mₑ": 0.7, "hole_masses_by_direction_mₑ": {"in the ab plane": 0.67, "along c": 0.76}, "hole_density_of_states_mass_mₑ": 1.9, "effective_density_of_valence_states_at_300_K_per_cm3": 6.3e+19, "valence_top_at": "Γ", "distance_to_the_next_valence_band_eV": 0.0}, "ground_state": {"method": "r²SCAN+rVV10", "program": "dft", "energy_above_hull_meV_per_atom": 21, "magnetic_order": "none"}, "notes_on_the_results": {"notes": ["Two bands meet at the valence top.", "The remaining notes are on the crystal's structure and ground state.", "Another structure of this formula, one from Alexandria in space group I-42d, lies 6 meV per atom below the crystal."]}, "run_times": {"this_property": ["r²SCAN+rVV10 single point with band energies, 6 runs (4 atoms, 72 k-points): from 10 s (bands at 54 k-points) to 18 s (bands at 248 k-points) on 4 vCPUs (AMD EPYC), summing to 87 s.", "BoltzTraP2, band interpolation and Boltzmann transport (4 atoms, 4 bands, 699 irreducible k-points): 23 s on 4 vCPUs (AMD EPYC).", "Together these used 7.3 vCPU-minutes."]}}